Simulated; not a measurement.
{"material": "amorphous Sb₄₃Te₅₇", "nominal_atomic_percent": {"Sb": 43.0, "Te": 57.0}, "how_its_cells_were_made": "A learned potential (a NEP) cooled 6 melts of about 100 atoms (starting temperature 1200 K) at 2.1 to 6.3 K/ps, under 0.3 GPa, and another, PET-MAD, annealed them. VASP, in r²SCAN+rVV10 without spin, then relaxed each glass's atoms and volume at 0 K. The melts were cooled under a load, which was chosen to bring six trial glasses near their measured densities. So fast a quench leaves more disorder than a real glass has, and the composition may really crystallise or unmix.", "cell": "Number 4 of 6. One cell's values scatter about the glass's.", "atoms_in_the_cell": {"Sb": 44, "Te": 58}, "structure": {"method": "A learned potential's quench, last relaxed in r²SCAN+rVV10 by our DFT code.", "cubic_cell_side_angstrom": 15.265, "positions_angstrom": {"Sb": [[8.31, 0.5, 10.38], [11.68, 7.52, 3.34], [3.85, 0.62, 11.65], [12.33, 11.5, 7.81], [6.71, 14.32, 14.13], [15.15, 13.42, 10.82], [12.19, 1.54, 12.45], [3.7, 9.23, 0.87], [3.66, 7.79, 13.06], [11.13, 12.79, 10.17], [8.59, 5.14, 9.21], [9.46, 10.74, 4.21], [7.05, 7.75, 9.0], [1.18, 4.54, 0.96], [11.6, 0.16, 3.42], [3.43, 7.35, 9.02], [13.72, 0.65, 14.74], [0.28, 1.69, 3.15], [4.38, 10.04, 6.35], [1.35, 0.61, 5.6], [6.0, 10.98, 0.92], [9.12, 1.72, 6.53], [0.74, 2.71, 9.43], [3.82, 13.45, 3.61], [0.37, 12.88, 0.03], [11.83, 7.7, 10.55], [0.7, 11.48, 5.55], [3.74, 2.17, 6.09], [8.67, 5.26, 4.48], [15.16, 6.27, 12.4], [4.96, 6.86, 2.05], [0.5, 4.81, 5.51], [12.41, 5.23, 14.9], [4.54, 2.3, 1.93], [12.2, 4.54, 7.27], [1.68, 9.08, 6.86], [12.24, 11.55, 3.72], [13.17, 11.52, 11.84], [8.6, 13.39, 4.95], [4.87, 2.45, 9.75], [9.03, 2.33, 15.18], [8.38, 8.69, 1.11], [3.14, 12.07, 12.48], [15.26, 8.31, 2.85]], "Te": [[6.59, 7.0, 14.92], [14.67, 13.07, 7.63], [5.32, 6.35, 10.97], [2.16, 7.29, 4.68], [9.07, 9.96, 6.96], [5.19, 10.15, 12.65], [13.05, 7.99, 13.24], [12.86, 13.02, 14.66], [10.45, 2.35, 8.96], [9.18, 6.67, 11.93], [7.38, 3.71, 2.44], [7.23, 2.99, 11.27], [4.83, 10.12, 9.19], [11.15, 14.24, 6.02], [13.73, 5.64, 2.87], [6.74, 0.26, 7.97], [6.19, 13.8, 11.39], [2.2, 0.37, 8.96], [5.38, 0.45, 4.39], [14.52, 2.16, 6.71], [10.44, 4.42, 12.91], [5.39, 6.99, 6.85], [8.39, 0.8, 2.3], [11.09, 3.44, 4.85], [3.52, 4.03, 3.95], [13.86, 9.65, 9.48], [2.76, 3.42, 11.59], [13.46, 5.27, 10.38], [14.08, 6.62, 6.78], [7.76, 12.51, 7.56], [10.03, 13.62, 1.89], [2.15, 0.79, 1.26], [10.05, 6.35, 1.34], [6.94, 7.83, 3.85], [6.03, 11.69, 3.67], [13.52, 9.6, 5.34], [14.25, 14.41, 3.1], [11.65, 2.68, 0.95], [10.44, 6.74, 7.59], [2.29, 4.54, 7.8], [9.9, 0.14, 13.36], [14.88, 3.51, 14.03], [8.62, 11.41, 12.75], [3.32, 12.81, 6.37], [9.56, 10.32, 10.35], [0.96, 7.25, 0.24], [1.93, 10.72, 2.58], [4.49, 13.25, 0.25], [0.92, 10.67, 13.62], [0.8, 14.89, 13.23], [3.78, 4.44, 15.2], [5.37, 1.52, 14.09], [10.23, 10.14, 14.57], [13.19, 0.21, 10.14], [12.61, 9.63, 1.6], [1.54, 8.38, 11.21], [2.41, 11.67, 9.77], [7.23, 3.92, 6.62]]}}, "density": {"method": "The volume that VASP's r²SCAN+rVV10 gave after the learned potential's quench.", "known_error": "It was about 4% under the measured density in 32 chalcogenide glasses and films.", "g_per_cm3": 5.96}, "thermal_conductivity": {"method": "Calculated by the harmonic theory of Allen and Feldman, in r²SCAN+rVV10 without spin, by our plane-wave PAW DFT code. That relaxed the cell's atoms again at its volume, to 0.003 eV/Å, and found its force constants by perturbation theory, at 300 eV and Γ. They were interpolated to 4×4×4 wavevectors, with the long-ranged forces of the Born charges. A mode's diffusivity sums its couplings to the others by the heat flux, and we gave that sum's delta function a Gaussian's standard deviation of 0.26 meV, which is four spacings of the lower half of the modes. The modes have Bose–Einstein statistics, and the structure is frozen at every temperature. Anharmonicity, the long free paths of sound waves, any electrons' heat and a film's interfaces are left out.", "known_error": "It usually reads low, and it failed its check on changes. For about 35 chalcogenide glasses and films at room temperature, it gave a median of about 0.75 of the measured value, and 0.6 to 1.15 for eight in ten. Most bulk selenides read about 0.7, as did Ge₂Sb₂Te₅, the best-measured film, while one laboratory's films and two Te-rich glasses mostly read high. It followed the changes among bulk Ge–Ga–Se glasses, but among like tellurides it did worse than assuming none. Other temperatures are unchecked, and many such glasses soften or crystallise below 600 K.", "at_300_k_w_per_m_k": 0.169, "along_x_y_and_z_at_300_k_w_per_m_k": [0.171, 0.171, 0.165], "by_temperature_w_per_m_k": {"100 K": 0.158, "150 K": 0.164, "200 K": 0.167, "250 K": 0.168, "300 K": 0.169, "400 K": 0.17, "500 K": 0.17, "600 K": 0.17}}, "dielectric_response": {"method": "Perturbation theory in r²SCAN+rVV10 by our DFT code, on one shifted k-point, with the ions' part from the harmonic modes at Γ. One soft mode can dominate that part in a cell.", "known_error": "These weren't checked against measurements, and defect levels in a quenched cell's gap can inflate them. In 99 chalcogenide cells the electronic constant was a median 6% above that of a method in VASP, and the static one 9%. In this cell, the program warned that the k-points may be too few for this response.", "electronic_dielectric_constant": 23.8, "static_dielectric_constant": 84.0, "mean_born_charges_e": {"Sb": 3.02, "Te": -2.29}}, "notes_on_the_results": {"remarks": ["6 of the 6 melts showed Bragg peaks at first, and ended amorphous only when cooled again, faster."]}, "run_times": ["r²SCAN+rVV10 relaxation, perturbation theory with a field and Allen–Feldman sums in our DFT code (102 atoms): 3,810 s on 16 vCPUs (AMD EPYC)."]}